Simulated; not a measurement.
{"formula": "C13H15CdI2N5", "space_group": "P-1", "property": "electric field gradients and quadrupole couplings", "method": {"name": "r²SCAN+rVV10", "program": "dft", "known_error": "In our tests on 74 crystals, 83 quadrupole couplings of various elements lay typically 10% from the measured ones, and within 25% four times in five, though small ones can be far off."}, "notes": ["The gradients are for atoms at rest. Vzz is the tensor's principal value of largest size. A coupling is the size of eQVzz/h, for the isotope's tabulated quadrupole moment Q (Stone, IAEA, INDC(NDS)-0833, 2021). A site's number counts its element's sites in the structure's order.", "Spin–orbit coupling is left out, which can move the gradients at and beside I. In our tests it moved some heavy elements' by next to nothing, and Bi's in Bi₂Se₃ by over half.", "Our tests had no ²H, and no ¹⁴N in a molecule. Where water or a CH₃, NH₃ or NH₄ group turns, a measured coupling is an average, and can be far smaller.", "The remaining notes are on the crystal's structure and ground state.", "In a crystal of molecules, the gap in r²SCAN+rVV10 was typically 35 to 45% narrower than by G₀W₀ in our tests.", "With spin–orbit coupling a gap in r²SCAN+rVV10 is usually too narrow, so it needn't be nearer the real one than the gap without."], "caution": "Some of these results are doubtful; see the notes after them.", "values": {"sites": {"Cd": {"Vzz_1e21_V_per_m2": 6.06, "asymmetry": 0.94}, "C1": {"Vzz_1e21_V_per_m2": -3.99, "asymmetry": 0.82}, "C2": {"Vzz_1e21_V_per_m2": -2.25, "asymmetry": 0.19}, "C3": {"Vzz_1e21_V_per_m2": -2.14, "asymmetry": 0.09}, "C4": {"Vzz_1e21_V_per_m2": -2.3, "asymmetry": 0.95}, "C5": {"Vzz_1e21_V_per_m2": 0.96, "asymmetry": 0.47}, "C6": {"Vzz_1e21_V_per_m2": 1.13, "asymmetry": 0.24}, "C7": {"Vzz_1e21_V_per_m2": -2.77, "asymmetry": 0.15}, "C8": {"Vzz_1e21_V_per_m2": 1.27, "asymmetry": 0.76}, "C9": {"Vzz_1e21_V_per_m2": -2.31, "asymmetry": 0.21}, "C10": {"Vzz_1e21_V_per_m2": 3.06, "asymmetry": 0.09}, "C11": {"Vzz_1e21_V_per_m2": 2.34, "asymmetry": 0.54}, "C12": {"Vzz_1e21_V_per_m2": 3.36, "asymmetry": 0.13}, "C13": {"Vzz_1e21_V_per_m2": 2.84, "asymmetry": 0.4}, "N1": {"Vzz_1e21_V_per_m2": -6.03, "asymmetry": 0.23, "isotope": "14N", "quadrupole_coupling_size_MHz": 2.98, "highest_NQR_line_MHz": 2.4}, "N2": {"Vzz_1e21_V_per_m2": -4.11, "asymmetry": 0.84, "isotope": "14N", "quadrupole_coupling_size_MHz": 2.03, "highest_NQR_line_MHz": 1.95}, "N3": {"Vzz_1e21_V_per_m2": -9.09, "asymmetry": 0.61, "isotope": "14N", "quadrupole_coupling_size_MHz": 4.49, "highest_NQR_line_MHz": 4.06}, "N4": {"Vzz_1e21_V_per_m2": -6.97, "asymmetry": 0.42, "isotope": "14N", "quadrupole_coupling_size_MHz": 3.44, "highest_NQR_line_MHz": 2.95}, "N5": {"Vzz_1e21_V_per_m2": -6.46, "asymmetry": 0.71, "isotope": "14N", "quadrupole_coupling_size_MHz": 3.19, "highest_NQR_line_MHz": 2.96}, "H1": {"Vzz_1e21_V_per_m2": 2.53, "asymmetry": 0.05, "isotope": "2H", "quadrupole_coupling_size_MHz": 0.175, "highest_NQR_line_MHz": 0.133}, "H2": {"Vzz_1e21_V_per_m2": 2.68, "asymmetry": 0.07, "isotope": "2H", "quadrupole_coupling_size_MHz": 0.186, "highest_NQR_line_MHz": 0.142}, "H3": {"Vzz_1e21_V_per_m2": 2.79, "asymmetry": 0.03, "isotope": "2H", "quadrupole_coupling_size_MHz": 0.193, "highest_NQR_line_MHz": 0.146}, "H4": {"Vzz_1e21_V_per_m2": 2.84, "asymmetry": 0.03, "isotope": "2H", "quadrupole_coupling_size_MHz": 0.196, "highest_NQR_line_MHz": 0.148}, "H5": {"Vzz_1e21_V_per_m2": 2.74, "asymmetry": 0.04, "isotope": "2H", "quadrupole_coupling_size_MHz": 0.189, "highest_NQR_line_MHz": 0.144}, "H6": {"Vzz_1e21_V_per_m2": 2.92, "asymmetry": 0.12, "isotope": "2H", "quadrupole_coupling_size_MHz": 0.202, "highest_NQR_line_MHz": 0.157}, "H7": {"Vzz_1e21_V_per_m2": 2.84, "asymmetry": 0.05, "isotope": "2H", "quadrupole_coupling_size_MHz": 0.196, "highest_NQR_line_MHz": 0.15}, "H8": {"Vzz_1e21_V_per_m2": 2.77, "asymmetry": 0.03, "isotope": "2H", "quadrupole_coupling_size_MHz": 0.191, "highest_NQR_line_MHz": 0.145}, "H9": {"Vzz_1e21_V_per_m2": 2.77, "asymmetry": 0.03, "isotope": "2H", "quadrupole_coupling_size_MHz": 0.192, "highest_NQR_line_MHz": 0.145}, "H10": {"Vzz_1e21_V_per_m2": 2.81, "asymmetry": 0.07, "isotope": "2H", "quadrupole_coupling_size_MHz": 0.194, "highest_NQR_line_MHz": 0.149}, "H11": {"Vzz_1e21_V_per_m2": 2.65, "asymmetry": 0.03, "isotope": "2H", "quadrupole_coupling_size_MHz": 0.183, "highest_NQR_line_MHz": 0.139}, "H12": {"Vzz_1e21_V_per_m2": 2.7, "asymmetry": 0.05, "isotope": "2H", "quadrupole_coupling_size_MHz": 0.186, "highest_NQR_line_MHz": 0.142}, "H13": {"Vzz_1e21_V_per_m2": 2.83, "asymmetry": 0.03, "isotope": "2H", "quadrupole_coupling_size_MHz": 0.196, "highest_NQR_line_MHz": 0.148}, "H14": {"Vzz_1e21_V_per_m2": 2.79, "asymmetry": 0.05, "isotope": "2H", "quadrupole_coupling_size_MHz": 0.193, "highest_NQR_line_MHz": 0.147}, "H15": {"Vzz_1e21_V_per_m2": 2.78, "asymmetry": 0.05, "isotope": "2H", "quadrupole_coupling_size_MHz": 0.192, "highest_NQR_line_MHz": 0.147}, "I1": {"Vzz_1e21_V_per_m2": 39.4, "asymmetry": 0.2, "Vzz_axis": "towards a neighbouring Cd", "isotope": "127I", "quadrupole_coupling_size_MHz": 655, "highest_NQR_line_MHz": 195}, "I2": {"Vzz_1e21_V_per_m2": 38.7, "asymmetry": 0.05, "Vzz_axis": "towards a neighbouring Cd", "isotope": "127I", "quadrupole_coupling_size_MHz": 644, "highest_NQR_line_MHz": 193}}}, "structure": {"cell": {"a": 7.956, "b": 10.013, "c": 11.527, "alpha": 75.93, "beta": 77.5, "gamma": 74.18}, "sites": [["Cd", "2i", 0.1894, 0.2008, 0.2566], ["C", "2i", 0.0307, 0.2289, 0.7596], ["C", "2i", 0.104, 0.8284, 0.4992], ["C", "2i", 0.1213, 0.2363, 0.5339], ["C", "2i", 0.1283, 0.8304, 0.3784], ["C", "2i", 0.2209, 0.8584, 0.5689], ["C", "2i", 0.2528, 0.4479, 0.5048], ["C", "2i", 0.2817, 0.6437, 0.1646], ["C", "2i", 0.2858, 0.2876, 0.5141], ["C", "2i", 0.3561, 0.498, 0.174], ["C", "2i", 0.3601, 0.4547, 0.8934], ["C", "2i", 0.3828, 0.7447, 0.1205], ["C", "2i", 0.437, 0.3081, 0.9072], ["C", "2i", 0.4612, 0.5543, 0.8544], ["N", "2i", 0.0138, 0.2107, 0.6419], ["N", "2i", 0.0529, 0.2115, 0.4477], ["N", "2i", 0.0711, 0.523, 0.2349], ["N", "2i", 0.1049, 0.6519, 0.2048], ["N", "2i", 0.2193, 0.4307, 0.2153], ["H", "2i", 0.0156, 0.1333, 0.8268], ["H", "2i", 0.1594, 0.2489, 0.7564], ["H", "2i", 0.1486, 0.9345, 0.6262], ["H", "2i", 0.1649, 0.5058, 0.4394], ["H", "2i", 0.1923, 0.4789, 0.5916], ["H", "2i", 0.2333, 0.8563, 0.307], ["H", "2i", 0.2176, 0.4899, 0.9163], ["H", "2i", 0.2794, 0.7625, 0.6296], ["H", "2i", 0.3275, 0.9005, 0.5075], ["H", "2i", 0.3254, 0.8576, 0.1075], ["H", "2i", 0.3636, 0.2304, 0.586], ["H", "2i", 0.3656, 0.2575, 0.4304], ["H", "2i", 0.3779, 0.4805, 0.4748], ["H", "2i", 0.3521, 0.2342, 0.9418], ["H", "2i", 0.4029, 0.6666, 0.8476], ["I", "2i", 0.0056, 0.172, 0.0932], ["I", "2i", 0.4746, 0.9678, 0.7625]], "relaxed_in": "r²SCAN+rVV10", "starting_structure": "a measured one from the Crystallography Open Database"}, "ground_state": {"method": "r²SCAN+rVV10", "program": "dft", "energy_above_hull_meV_per_atom": 199, "magnetic_order": "none"}, "notes_on_the_results": {"notes": ["By Löwdin's projections, I1's p orbital along the axis of Vzz holds 1.74 electrons, and the two across it 1.95 each on average; I2's p orbital along the axis of Vzz holds 1.75 electrons, and the two across it 1.95 each on average. These counts move charge from anions to cations, so they compare only between sites with like neighbours, and to about 0.03 electron. In our tests such counts followed large changes of a gradient, but not always those of about 10%.", "Where the asymmetry is near 1, Vzz's sign and axis say little.", "The remaining notes are on the crystal's structure and ground state.", "The ground state's band edges weren't searched for again with spin–orbit coupling, so its gap with that may be too wide."]}, "run_times": {"this_property": ["r²SCAN+rVV10 single point with electric field gradients (72 atoms, 60 k-points): 34 s on 16 vCPUs (AMD EPYC).", "r²SCAN+rVV10 single point (72 atoms, 60 k-points): 84 s on 16 vCPUs (Intel Xeon).", "Together these used 31 vCPU-minutes."]}}